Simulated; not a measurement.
{"formula": "Ni2AlO4", "space_group": "Fd-3m", "property": "surface energy and work function", "of": {"face": "(1 0 0)", "terminations": ["Ni2O4, with Al at 1.01 Å beneath it as cut", "Al, with Ni2O4 at 1.01 Å beneath it as cut"]}, "method": {"name": "r²SCAN on a slab", "program": "dft", "known_error": "In our r²SCAN tests on four faces of Fe and Ni, work functions were 0.25 to 1.0 eV too low, and Fe's mean surface energy matched measurement; other magnets' are untested."}, "notes": ["The slab was started in the crystal's magnetic order, and no other was tried at the face.", "The surface stress is rough: in our test on one face of a metal, it went from 0.8 to 1.9 N/m with the mesh and the thickness.", "The moments are sizes, for each element's outermost atoms, however deep those lie. Each is within a sphere whose radius is about 0.4 of its atom's shortest bond, so a change in that bond at the face changes the value by that alone.", "The cut breaks 12.2 Ni–O (2.00 Å) and 6.1 Al–O (1.80 Å) bonds per nm², for the two new faces together.", "The slab's two sides differ, so its energy and stress are their means, and any pair of numbers is in the order of the terminations.", "The slab's atoms weren't shaken in DFT, so any distortion that orders the orbitals at the face may have been missed. In our tests with a U on six faces whose ions have a choice of orbitals, shaking lowered two surface energies, by 12 and 23%.", "The slab is bare and stoichiometric. A learned potential (PET-OMat) chose its cut and starting positions, from which r²SCAN relaxed it, with its middle held. A reconstruction may have been missed, and no other thickness was tried.", "The remaining notes are on the crystal's structure and ground state.", "Without a U, r²SCAN can turn an insulating oxide or halide with moments into a metal.", "r²SCAN can give a metal moments that are too large, or that the real one lacks, and can choose the wrong order."], "caution": "Some of these results are doubtful; see the notes after them.", "structure": {"origin_choice": 2, "cell": {"a": 8.091}, "sites": [["Ni", "16c", 0, 0, 0], ["Al", "8b", 0.375, 0.375, 0.375], ["O", "32e", 0.2468, 0.2468, 0.2468]], "relaxed_in": "r²SCAN", "starting_structure": "a calculated one from the Materials Project", "slab": {"atoms": 42, "thickness_A": 12.1, "surface_cell": {"a": 5.72, "b": 5.72, "gamma": 90.0}}}, "values": {"mean_surface_energy_J_per_m2": 1.25, "work_function_eV": [5.56, 5.56], "mean_tensile_surface_stress_averaged_over_directions_N_per_m": -0.2, "outer_atoms_move_out_from_slab_middle_A": [{"O": {"least": -0.21, "greatest": -0.1}, "Ni": -0.17}, {"Al": -1.23}], "moment_within_spheres_of_topmost_atoms_μB": [{"Ni": 0.86}, {"Ni": 1.24}], "their_moment_within_spheres_in_the_crystal_μB": [{"Ni": 1.34}, {"Ni": 1.34}]}, "ground_state": {"method": "r²SCAN", "program": "dft", "energy_above_hull_meV_per_atom": 57, "magnetic_order": "ferromagnetic", "kind_of_order_is_decided_in_this_method": false}, "notes_on_the_results": {"notes": ["Relaxing forms new Al–O bonds of 1.84 Å in place of severed ones.", "It moves Al atoms by up to 1.2 Å, so the values are of a face that has rearranged, and may no longer end as it was cut.", "In r²SCAN+U (U = 2.4 eV on Ni) the crystal is a metal. Here it's relaxed and cut without the U, which our slabs keep only for closed shells, or for magnets with a clear gap. The slab's d or f electrons may still have settled in other orbitals than the crystal's, which isn't checked directly.", "Another cut of this face gives 1.2 J/m².", "The remaining notes are on the crystal's structure and ground state.", "Another structure of this formula, one from the Materials Project in space group Imma, lies 10 meV per atom below the crystal.", "The magnetic order is undecided, since the lowest states are too close to rank with confidence."]}, "run_times": {"this_property": ["The learned potential PET-OMat, first guess at the structure, which DFT may not use (14 atoms): 13 s on 4 vCPUs (AMD EPYC).", "The learned potential PET-OMat, screening and relaxations of candidate slabs, 4 runs: from 74 s (at most 96 atoms, 1 face) to 4.8 min (at most 155 atoms, 2 faces) on 16 vCPUs, summing to 14 min.", "r²SCAN relaxation in a fixed cell (42 atoms, 49 k-points, spin-polarised, cell with vacuum, 7 steps): 6 s on one H100 GPU.", "r²SCAN relaxation in a fixed cell (84 atoms, 25 k-points, spin-polarised, cell with vacuum, 6 steps): 1.8 min on 16 vCPUs (AMD EPYC).", "r²SCAN single point, 2 runs (spin-polarised, cell with vacuum): 1.7 min (42 atoms, 100 k-points) and 2.0 min (84 atoms, 49 k-points) on 16 vCPUs (AMD EPYC).", "r²SCAN single point, 2 runs (spin-polarised): 2.8 min (14 atoms, 1,700 k-points) and 4.6 min (28 atoms, 833 k-points) on 4 vCPUs (AMD EPYC).", "r²SCAN relaxation in a fixed cell, 4 runs (spin-polarised, cell with vacuum): from 76 s (42 atoms, 49 k-points, 6 steps) to 3.3 min (56 atoms, 35 k-points, 8 steps) on 16 vCPUs (AMD EPYC), summing to 10 min.", "r²SCAN single point, 7 runs (spin-polarised): from 36 s (14 atoms, 1,400 k-points) to 3.3 min (84 atoms, 60 k-points, cell with vacuum) on 16 vCPUs (AMD EPYC), summing to 13 min.", "Together these used 12 vCPU-hours and 6 s of an H100.", "These runs were for 6 cuts of its faces together."]}}